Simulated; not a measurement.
{"formula": "ScHfWO6", "space_group": "P4_2nm", "property": "a calculation that gave no result", "of": {"calculation": "magnetocrystalline anisotropy", "settings": {"functional": "r2SCAN", "self-consistent": false}}, "method": {"name": "magnetocrystalline anisotropy, for the crystal as relaxed in r²SCAN+U (U = 3 eV on W)", "program": "dft"}, "notes": ["The remaining notes are on the crystal's structure and ground state.", "The gap in r²SCAN+U may be too narrow, but a U on Mo or W can also open a gap in a crystal that is really a metal.", "The magnetic orders were compared without spin–orbit coupling, which is strong on W, and can change which is lowest.", "r²SCAN+U can choose the wrong magnetic order, or give one to a crystal that really has none.", "A U can give moments to a compound with one d electron that really has none, as it does the metal SrVO₃, and VO₂, whose ions really pair."], "structure": {"cell": {"a": 4.743, "c": 9.585}, "sites": [["Sc", "2a", 0, 0, 0], ["Hf", "2a", 0, 0, 0.3393], ["W", "2a", 0, 0, 0.67], ["O", "4c", 0.1912, 0.1912, 0.5079], ["O", "4c", 0.1934, 0.1934, 0.8303], ["O", "4c", 0.2123, 0.2123, 0.1732]], "relaxed_in": "r²SCAN+U (U = 3 eV on W)", "starting_structure": "a calculated one from the Alexandria database"}, "ground_state": {"method": "r²SCAN+U", "program": "dft", "energy_above_hull_meV_per_atom": 33, "magnetic_order": "antiferromagnetic"}, "notes_on_the_results": {"notes": ["The anisotropy is not settled, since second variation couldn't be solved, and self-consistent runs alone aren't made for an order of so low a symmetry. The finest k-mesh has 32 points, with a smearing of 0.05 eV."]}, "run_times": {"this_calculation": ["r²SCAN single point with force-theorem magnetic anisotropy, stopped by an error (36 atoms, 45 k-points, spin-polarised): 3.4 min on 16 vCPUs (AMD EPYC).", "r²SCAN single point, 2 runs (36 atoms, spin-polarised): 71 s (32 k-points) and 92 s (45 k-points) on 16 vCPUs (AMD EPYC).", "pymatgen, Ewald sums of magnetic dipoles: 2 s on 4 vCPUs (AMD EPYC).", "Together these used 98 vCPU-minutes."]}}